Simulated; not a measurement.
{"title": "Dissociative adsorption, on bare Co(0001): ZnEt₂ dissociates at its bond to Et", "sort": "dissociative adsorption", "process": "Steps of this sort occur in chemical vapour and atomic layer deposition. These molecules and this surface are one of many combinations that were calculated for comparison, and need not be a working process.", "equation": "ZnEt₂ → ZnEt* + Et*", "notation": "A star marks what is bound to the surface. Et is ethyl.", "surface": "bare Co(0001)", "molecules": ["ZnEt₂, diethylzinc (DEZ)"], "series": [{"series": "on several surfaces: ZnEt₂ dissociates at its bond to Et", "what_changes": "the surface", "here": "bare Co(0001)"}, {"series": "on bare Co(0001): ZnEt₂ loses one Et after another, the first as it arrives from the gas", "what_changes": "the number of ligands already lost", "here": 0}], "method": {"slab": "The slab was cut from the bulk crystal, with 4 atomic layers. The lowest 2 are held at the bulk's places. The cell has r²SCAN+rVV10's own lattice constants. For this record DFT relaxed all but the 32 held atoms of the slab's 64 (Co₆₄), in a periodic cell of 9.85 by 9.85 Å at 120° (0.84 nm²) that is 25 Å high.", "dft": "Plane-wave PAW DFT in our DFT code, with a cutoff of 510 eV (around which the plane waves fade out), a 3×3 mesh of k-points shifted from Γ by 0.5 and 0.5 of a step, Gaussian smearing of 0.2 eV and a dipole correction. Each gas is one molecule in a box, at the same cutoff. Structures were converged on r²SCAN+rVV10's own forces, to 0.03 eV/Å unless a doubt says otherwise, by our optimiser, in which a learned potential only chooses the next point. Each energy is then a single point with a search for lower electronic states, magnetic ones included. That search keeps the metal's magnetic order.", "search": "Paths were searched with the potential PET-OMat (PET-OMat-S 1.0, learned from PBE with spin), with D3(BJ) added. From 4 choices of reacting atoms it relaxed 224 poses with the bonds half made, tried to climb from 34 of them to saddles, and drove the bonds from 20 other starts, and found 18 paths, repeats included. The choices were of these sorts: over one Co atom; with the molecule's Zn brought to a Co atom bonded to nine Co, and its C to a Co atom bonded to nine Co. A second learned potential made 118 further searches for saddles and relaxed 200 poses of the adsorbed gas. 3 of the lowest paths were then tried in DFT. The record gives one that runs downhill from the gas if there is one, and otherwise the lowest, preferring those without side reactions. A lower path, or another reaction altogether, may exist. Any barrier between the gas and the path's start wasn't searched for in DFT.", "zero_point_terms": "They are harmonic, from the vibrations of 16 atoms at and around the reacting bonds, with all the others held. Each is for r²SCAN+rVV10's own states, and needn't suit a method whose value is between others."}, "known_errors": ["This sort of step missed our check against measurements. Against 10 barriers from the gas to the dissociation of H₂, CH₄ and NH₃ on elemental metals, derived from experiments, r²SCAN+rVV10 was off by 0.34 eV on average (55% of their mean size), and too low in 9. Of 24 differences over 0.3 eV between those cases, r²SCAN+rVV10 had the right sign in 24, and was off by 0.26 eV (35%) on average. Most of the references are for a rigid face, where ours relaxes. That of H₂ on Ru is on the way in from the gas, where ours is a later saddle. No precursor was checked.", "In 97 random steps of this kind, searched with one potential, a second search with twice the tries found a path more than 0.1 eV lower, or one with no barrier, in 16, where barriers averaged 0.9 eV. Three slower ones hadn't ended, and neither search can find a mechanism that wasn't among its routes.", "On our structures, mostly of non-metals, VASP's single points repeated 133 of r²SCAN+rVV10's barriers to 0.008 eV on average (1% of their mean size), and 159 reaction energies to 0.012 eV (1%). A finer k-mesh moved such values by under 0.01 eV on average (under 1%), and by 0.17 eV at most.", "Energies are electronic ones, extrapolated to no smearing, with no zero-point, thermal or entropy terms and no spin–orbit coupling. They hold for this slab and coverage, and the slab's size wasn't varied for this case."], "reacting_bonds": {"site_and_mechanism": "over one Co atom (as the search began, since a pair that it drew together doesn't meet on the path)", "bonds_to_break": ["Zn65–C74"], "pairs_that_the_search_drew_together": ["Zn65–Co52", "C74–Co52"]}, "outcome": "No barrier was found along this path. DFT followed it downhill to the reacted state. It starts 0.23 eV below the reactants apart, with the gas's nearest atom 3.8 Å from one of the surface's.", "values": [{"quantity": "barrier from the path's start to its end", "definition": "No saddle was found, in r²SCAN+rVV10. The other methods didn't test that.", "eV": {"r²SCAN+rVV10": 0.0}}, {"quantity": "reaction energy", "definition": "The energy of the path's end less that of the reactants apart. It's negative where the step releases energy. The product is the minimum in which this path ends, and may not be the lowest.", "eV": {"r²SCAN+rVV10": -2.31, "rev-vdW-DF2": -1.92, "RPBE": -0.56}, "zero_point_term_to_add_eV": {"r²SCAN+rVV10": -0.04}}], "notes": ["A separate search over sites and conformers found no product of this equation alone that lies more than 0.05 eV below this path's."], "states": {"about": "All of these are r²SCAN+rVV10's, unless a key names another method. An atom's number is its place in the cell, and a bonded neighbour is any atom within about 1.3 times the sum of the covalent radii, which at a saddle can be a mere contact. Energies count from the surface before the step, with any arriving gas far away. Atoms' moments are Hirshfeld's. Where a molecule has no bound empty level, its LUMO is a state of its box. A d band's centre is taken from 10 eV below the Fermi level to 5 eV above. The dipole is the whole cell's, and is positive where its positive end is on top.", "in_order": [{"state": "the surface before the step", "is": "a minimum", "bonded_neighbours_Å": {"Co52": "9 Co at 2.39 to 2.46"}, "bader_charges_e": {"Co52": -0.02}, "moments_muB": {"cell": 114.57, "Co52": 1.8}, "work_function_eV": 5.11, "d_band_centres_from_the_fermi_level_eV": {"Co52": -1.72}, "cell's_moment_by_method_muB": {"r²SCAN+rVV10": 114.6, "rev-vdW-DF2": 106.6, "RPBE": 107.5}, "dipole_e_Å": 0.02}, {"state": "the arriving gas", "is": "a molecule of ZnC₄H₁₀", "lengths_Å": {"Zn65–C74": 1.93}, "bonded_neighbours_Å": {"Zn65": "C67 1.93, C74 1.93", "C74": "H79 1.10, H78 1.10, C73 1.53, Zn65 1.93"}, "bader_charges_e": {"Zn65": 0.78, "C74": -0.31}, "homo_lumo_gap_eV": {"r²SCAN+rVV10": 5.15}}, {"state": "the path's start", "is": "no minimum, but the point from which DFT's free relaxation began, as the potential's search placed it", "energy_eV": -0.23, "lengths_Å": {"Zn65–C74": 1.93, "Zn65–Co52": 4.64, "C74–Co52": 4.64}}, {"state": "the path's end", "is": "a minimum", "energy_eV": -2.31, "lengths_Å": {"Zn65–C74": 4.31, "Zn65–Co52": 3.5, "C74–Co52": 2.19}, "bonded_neighbours_Å": {"Co52": "C74 2.19, 9 Co at 2.43 to 2.50", "Zn65": "C67 1.96, Co54 2.49, Co53 2.50, Co49 2.54", "C74": "H79 1.11, H78 1.12, C73 1.53, Co63 2.17, Co51 2.17, Co52 2.19"}, "bader_charges_e": {"Co52": 0.12, "Zn65": 0.46, "C74": -0.4, "sum over the atoms from the gas": -0.27}, "moments_muB": {"cell": 114.64, "Co52": 1.77, "Zn65": -0.06, "C74": 0.03}, "work_function_eV": 4.33, "dipole_e_Å": 0.39, "other_bonds_since_the_reactants": "Co49–Zn65, Co51–C73, Co51–C74, Co53–Zn65, Co54–Zn65 and Co63–C74 formed"}]}, "structures": {"about": "Positions in Å of the reacting groups and the atoms that hold them, with the vacuum along +z. The slab is periodic in its plane, so two bonded atoms may be printed a cell apart. The minima and saddles are r²SCAN+rVV10's.", "the path's start": "Co49 -3.70 9.25 11.99; Co51 -1.23 4.98 11.99; Co52 -2.47 7.11 12.00; Co53 -1.23 9.25 11.99; Co54 -2.47 11.38 11.99; Co63 -3.70 4.98 11.99; Zn65 -1.97 8.17 16.49; C66 -1.25 10.45 18.05; C67 -0.76 9.64 16.84; H68 -0.52 11.19 18.39; H69 -2.17 10.99 17.82; H70 -1.47 9.81 18.91; H71 0.23 9.21 17.05; H72 -0.64 10.29 15.98; C73 -2.79 5.75 17.71; C74 -3.20 6.69 16.56; H75 -1.86 5.22 17.48; H76 -2.63 6.30 18.64; H77 -3.55 4.99 17.93; H78 -3.26 6.14 15.61; H79 -4.20 7.09 16.74", "the path's end": "Co49 -3.69 9.24 11.98; Co51 -1.22 4.97 12.17; Co52 -2.46 7.13 12.06; Co53 -1.23 9.25 12.00; Co54 -2.46 11.38 11.97; Co63 -3.70 4.96 12.04; Zn65 -2.44 10.00 14.05; C66 -4.04 11.09 16.15; C67 -2.83 10.17 15.96; H68 -4.31 11.20 17.21; H69 -3.84 12.09 15.76; H70 -4.92 10.71 15.63; H71 -3.03 9.17 16.36; H72 -1.95 10.55 16.47; C73 -1.42 5.06 14.52; C74 -2.55 5.71 13.72; H75 -0.61 4.56 13.91; H76 -0.88 5.80 15.12; H77 -1.79 4.25 15.16; H78 -3.53 5.24 14.00; H79 -2.67 6.77 14.03"}, "run_times": ["search for the step's paths with the learned potential PET-OMat and D3(BJ) (79 atoms): 843 s on 16 vCPUs (Intel Xeon).", "first guesses at the step's saddles with the learned potential PET-OMat and D3(BJ) (79 atoms): 210 s on 16 vCPUs (AMD EPYC).", "searches for saddles and their ends with a learned potential, and not DFT, 2 runs (79 atoms): 47 to 161 s each on one shared H100.", "relaxations with a learned potential, and not DFT, 2 runs (79 atoms): 28 to 59 s each on one shared H100.", "checks of the proposed structures with the learned potential PET-OMat and D3(BJ), 2 runs (79 atoms): 16 to 58 s each on 8 vCPUs (AMD EPYC).", "r²SCAN+rVV10 relaxation in our DFT code, with the learned potential PET-OMat choosing the steps, 8 runs (64 to 79 atoms): 420 to 3,555 s each on 16 vCPUs (AMD EPYC, Intel Xeon).", "r²SCAN+rVV10 single point in our DFT code, with a search for lower electronic states, 10 runs (64 to 79 atoms): 352 to 631 s each on 16 vCPUs (AMD EPYC, Intel Xeon, Intel Xeon 6975P-C).", "r²SCAN+rVV10 relaxation of a molecule in our DFT code, with the learned potential PET-MAD choosing the steps (15 atoms): 26 s on 8 vCPUs (AMD EPYC).", "r²SCAN+rVV10 single point of a molecule in our DFT code, with a search for lower electronic states (15 atoms): 30 s on 8 vCPUs (AMD EPYC).", "r²SCAN+rVV10 search for saddles and their ends in our DFT code, with the learned potential PET-OMat choosing the steps (79 atoms): 23,816 s on 16 vCPUs (Intel Xeon).", "search for the lowest product with the learned potential PET-OMat and D3(BJ) (79 atoms): 222 s on 16 vCPUs (AMD EPYC).", "rev-vdW-DF2 single point of a molecule in our DFT code, with a search for lower electronic states (15 atoms): 25 s on 8 vCPUs (Intel Xeon).", "RPBE single point of a molecule in our DFT code, with a search for lower electronic states (15 atoms): 13 s on 8 vCPUs (Intel Xeon).", "rev-vdW-DF2 single point in our DFT code, with a search for lower electronic states, 2 runs (64 to 79 atoms): 199 to 224 s each on 16 vCPUs (AMD EPYC, Intel Xeon 6975P-C).", "RPBE single point in our DFT code, with a search for lower electronic states, 2 runs (64 to 79 atoms): 207 to 296 s each on 16 vCPUs (AMD EPYC, AMD EPYC 9755).", "r²SCAN+rVV10 force constants by finite differences in our DFT code, 2 runs (64 to 79 atoms): 663 to 6,394 s each on 16 vCPUs (AMD EPYC, Intel Xeon 6975P-C).", "r²SCAN+rVV10 force constants by finite differences in our DFT code (15 atoms): 472 s on 8 vCPUs (Intel Xeon)."]}